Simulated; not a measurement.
{"material": "amorphous Hf₀.₈Y₀.₂O₁.₁₆N₀.₅ on monolayer WSe₂", "family": "amorphous insulators on monolayer channels", "design": {"channel": "WSe2", "host": "Hf", "guest": "Y", "share": 0.2, "nitrogen": 0.3}, "what": "one cell of amorphous Hf₀.₈Y₀.₂O₁.₁₆N₀.₅", "formula": "Hf32Y8N20O46", "method": "Quenched from the melt with the learned potential PET-MAD, which also gave the vibrations, and relaxed with its cell in r²SCAN (our DFT code). The gap with vibrations is from one snapshot, so its difference from the gap at rest is noisy. A gap is at Γ. It passes over one filled level for every 20 anions, and up to as many empty ones that are spread over fewer than ten atoms. The optical permittivity is from r²SCAN in VASP.", "check_against_measurements": {"summary": "This method failed its check, against 20 barriers for holes by photoemission on MoS₂ and WS₂ of one or more layers. A change of insulator was 1.31 eV off (root mean square), where 0.5 was allowed and predicting no change gives 1.28. The values were 1.0 eV off, and the worst, one each of TiO₂ and ZnO, 2.5 eV. Three changes of channel on silica were 0.95 eV off, against 0.57. Six conduction edges by internal photoemission were from 0.4 eV too low to 1.4 eV too high. These figures are from before hydrogen was tethered to the anions in the melt. The channel's gap, which the barrier for electrons subtracts, is unchecked, as are the density, the permittivity and the bonds.", "properties": {}}, "caveats": ["By our own rule, a cell is partly crystallised if its cations' strongest Bragg peak is over half a perfect crystal's. Glassy ones have 0.15 to 0.4 of it, and some lie between.", "The hybrid's gaps of these glasses can miss those of real films by about 2 eV either way. Silica's is 9.9 eV against a measured 8.9 (Afanas'ev and Stesmans, 2000)."], "quench_ps": 14.1, "partly_crystallised": false, "density_g_cm3": 8.491, "optical_permittivity_zz": 4.867, "gap_ev": {"r2scan": 3.353, "hse06": 4.179, "dielectric_dependent_pbe0": 4.566, "dielectric_dependent_pbe0_with_vibrations": 4.428}, "cations": {"Hf": {"anions_around": 5.781, "median_bond_angstrom": 2.106}, "Y": {"anions_around": 6.5, "median_bond_angstrom": 2.338}}, "largest_force_left_ev_angstrom": 0.055, "structure_from_learned_potential": {"lattice_angstrom": [[11.318, 0.0, 0.0], [0.0, 11.318, 0.0], [0.0, 0.0, 11.318]], "sites_fractional": [["O", 0.9821, 0.0542, 0.3073], ["O", 0.5855, 0.5733, 0.3285], ["O", 0.1424, 0.9336, 0.8517], ["O", 0.8939, 0.6316, 0.5275], ["O", 0.7667, 0.4931, 0.6499], ["O", 0.7872, 0.3281, 0.962], ["Hf", 0.1117, 0.5225, 0.979], ["Hf", 0.7665, 0.6305, 0.3789], ["Hf", 0.6051, 0.8684, 0.1909], ["Hf", 0.3923, 0.3355, 0.9229], ["Hf", 0.5888, 0.5777, 0.952], ["Hf", 0.8783, 0.8389, 0.2518], ["Hf", 0.7583, 0.3376, 0.4897], ["N", 0.4936, 0.1349, 0.5457], ["O", 0.1588, 0.6947, 0.018], ["O", 0.1581, 0.1205, 0.4105], ["Hf", 0.2379, 0.4321, 0.4758], ["N", 0.0358, 0.8694, 0.1689], ["O", 0.2761, 0.2042, 0.9847], ["Hf", 0.9569, 0.242, 0.9301], ["O", 0.7301, 0.7352, 0.2309], ["O", 0.3873, 0.2538, 0.7636], ["Y", 0.9415, 0.4705, 0.2061], ["Hf", 0.0105, 0.222, 0.4002], ["O", 0.5461, 0.8942, 0.3677], ["O", 0.9574, 0.0787, 0.5559], ["N", 0.6017, 0.7918, 0.7207], ["O", 0.3197, 0.9764, 0.3825], ["O", 0.3976, 0.9661, 0.9176], ["Y", 0.9891, 0.928, 0.7077], ["Y", 0.5814, 0.1136, 0.3427], ["Hf", 0.6321, 0.0996, 0.6614], ["O", 0.1694, 0.1304, 0.6397], ["Hf", 0.6309, 0.2938, 0.0607], ["O", 0.9155, 0.8568, 0.945], ["O", 0.2335, 0.9469, 0.0847], ["N", 0.9375, 0.3207, 0.5363], ["O", 0.721, 0.1426, 0.0787], ["Hf", 0.1085, 0.7014, 0.197], ["O", 0.3257, 0.2802, 0.5023], ["O", 0.4955, 0.2036, 0.9986], ["N", 0.7779, 0.1872, 0.3886], ["Y", 0.2019, 0.315, 0.1629], ["Hf", 0.0372, 0.7292, 0.4631], ["O", 0.5049, 0.024, 0.1779], ["Y", 0.256, 0.1016, 0.807], ["N", 0.9599, 0.6554, 0.2893], ["Hf", 0.833, 0.0113, 0.4495], ["N", 0.7431, 0.6004, 0.8615], ["N", 0.6692, 0.2744, 0.6679], ["Hf", 0.7407, 0.6737, 0.6781], ["N", 0.9556, 0.097, 0.0483], ["O", 0.9169, 0.353, 0.7777], ["Hf", 0.0545, 0.9529, 0.0132], ["N", 0.5579, 0.4165, 0.8828], ["O", 0.6564, 0.8713, 0.0109], ["O", 0.3692, 0.4034, 0.105], ["N", 0.3839, 0.4873, 0.6159], ["N", 0.5708, 0.2897, 0.2357], ["N", 0.4079, 0.7414, 0.5033], ["Hf", 0.1602, 0.9897, 0.2789], ["N", 0.193, 0.7818, 0.3306], ["N", 0.6981, 0.9754, 0.5548], ["O", 0.3674, 0.4965, 0.3663], ["O", 0.4524, 0.7732, 0.1868], ["O", 0.624, 0.0299, 0.8239], ["Hf", 0.8479, 0.1302, 0.2021], ["Hf", 0.2475, 0.5319, 0.7163], ["Hf", 0.3715, 0.0751, 0.0752], ["Hf", 0.0054, 0.2098, 0.6787], ["N", 0.9014, 0.1031, 0.7963], ["O", 0.5797, 0.4059, 0.4943], ["Hf", 0.4744, 0.3127, 0.6108], ["Y", 0.2887, 0.7998, 0.9363], ["O", 0.1508, 0.3966, 0.647], ["Hf", 0.573, 0.8377, 0.544], ["O", 0.2563, 0.1319, 0.2045], ["Hf", 0.2752, 0.8108, 0.6167], ["O", 0.9439, 0.582, 0.0393], ["N", 0.1091, 0.8432, 0.5804], ["O", 0.1495, 0.5907, 0.545], ["Hf", 0.5498, 0.8722, 0.8705], ["Y", 0.9746, 0.4913, 0.6381], ["O", 0.2623, 0.4699, 0.8843], ["Hf", 0.4956, 0.5714, 0.4853], ["O", 0.471, 0.7135, 0.9327], ["N", 0.6534, 0.6817, 0.5148], ["O", 0.6138, 0.4911, 0.1025], ["O", 0.9527, 0.278, 0.2375], ["O", 0.8815, 0.7637, 0.733], ["O", 0.038, 0.5832, 0.8209], ["O", 0.1323, 0.3565, 0.3553], ["Hf", 0.3014, 0.0994, 0.5203], ["O", 0.1025, 0.221, 0.8347], ["O", 0.3392, 0.9691, 0.6531], ["O", 0.1368, 0.5176, 0.165], ["Hf", 0.902, 0.682, 0.8986], ["Hf", 0.7333, 0.3905, 0.7943], ["Hf", 0.4959, 0.447, 0.2346], ["N", 0.7541, 0.9778, 0.2577], ["N", 0.8967, 0.8433, 0.4246], ["O", 0.8016, 0.4594, 0.3568], ["Y", 0.7854, 0.018, 0.9369], ["O", 0.0562, 0.3594, 0.0304], ["O", 0.2719, 0.7083, 0.7595], ["Hf", 0.3751, 0.8127, 0.3391]]}, "structure_after_r2scan": {"lattice_angstrom": [[11.188, 0.062, 0.284], [0.062, 11.191, -0.108], [0.284, -0.108, 11.627]], "sites_fractional": [["O", 0.9848, 0.059, 0.3077], ["O", 0.5913, 0.5661, 0.3329], ["O", 0.1494, 0.9336, 0.8528], ["O", 0.8885, 0.6376, 0.5299], ["O", 0.7604, 0.4924, 0.6521], ["O", 0.781, 0.3208, 0.9525], ["Hf", 0.107, 0.526, 0.9778], ["Hf", 0.7654, 0.6324, 0.3822], ["Hf", 0.6097, 0.8654, 0.19], ["Hf", 0.3932, 0.3351, 0.9257], ["Hf", 0.5885, 0.5783, 0.9562], ["Hf", 0.8788, 0.8415, 0.2558], ["Hf", 0.759, 0.3373, 0.494], ["N", 0.4889, 0.1324, 0.5411], ["O", 0.169, 0.6909, 0.0202], ["O", 0.1543, 0.1171, 0.4178], ["Hf", 0.2359, 0.4319, 0.4776], ["N", 0.0392, 0.8701, 0.1687], ["O", 0.2741, 0.202, 0.9859], ["Hf", 0.9578, 0.2431, 0.9251], ["O", 0.7336, 0.7334, 0.2363], ["O", 0.3974, 0.2481, 0.7663], ["Y", 0.931, 0.4763, 0.1973], ["Hf", 0.0157, 0.2306, 0.3949], ["O", 0.5468, 0.8935, 0.3681], ["O", 0.951, 0.0765, 0.5681], ["N", 0.595, 0.7981, 0.7164], ["O", 0.323, 0.9782, 0.375], ["O", 0.4042, 0.968, 0.9124], ["Y", 0.9942, 0.9334, 0.7135], ["Y", 0.58, 0.1156, 0.3377], ["Hf", 0.6164, 0.096, 0.6672], ["O", 0.1696, 0.1141, 0.6469], ["Hf", 0.627, 0.2947, 0.0617], ["O", 0.921, 0.8615, 0.9435], ["O", 0.24, 0.9427, 0.0774], ["N", 0.9415, 0.3219, 0.5361], ["O", 0.7244, 0.1504, 0.092], ["Hf", 0.1135, 0.7013, 0.1973], ["O", 0.3177, 0.275, 0.5071], ["O", 0.4973, 0.2004, 0.998], ["N", 0.7819, 0.19, 0.3873], ["Y", 0.19, 0.3145, 0.1561], ["Hf", 0.0358, 0.733, 0.4615], ["O", 0.5013, 0.0181, 0.1753], ["Y", 0.2589, 0.1018, 0.8083], ["N", 0.9615, 0.6562, 0.2904], ["Hf", 0.8351, 0.0185, 0.4586], ["N", 0.7395, 0.6065, 0.8578], ["N", 0.6711, 0.2663, 0.6642], ["Hf", 0.7385, 0.6791, 0.6754], ["N", 0.9615, 0.1023, 0.0489], ["O", 0.9156, 0.3561, 0.7741], ["Hf", 0.0584, 0.9525, 0.016], ["N", 0.5574, 0.4174, 0.885], ["O", 0.6623, 0.8672, 0.0117], ["O", 0.3695, 0.4054, 0.1006], ["N", 0.3758, 0.4845, 0.6123], ["N", 0.5603, 0.2937, 0.2353], ["N", 0.4038, 0.7381, 0.4992], ["Hf", 0.1622, 0.9892, 0.2818], ["N", 0.1934, 0.7846, 0.3274], ["N", 0.6927, 0.9781, 0.5573], ["O", 0.3676, 0.4993, 0.3705], ["O", 0.4651, 0.7573, 0.194], ["O", 0.6361, 0.0286, 0.8279], ["Hf", 0.8542, 0.1339, 0.2052], ["Hf", 0.2381, 0.524, 0.7222], ["Hf", 0.3727, 0.0726, 0.0728], ["Hf", 0.0105, 0.2133, 0.6775], ["N", 0.9099, 0.106, 0.8031], ["O", 0.5805, 0.4019, 0.5007], ["Hf", 0.4655, 0.3093, 0.607], ["Y", 0.2902, 0.7991, 0.9265], ["O", 0.1438, 0.3923, 0.6479], ["Hf", 0.563, 0.8421, 0.5454], ["O", 0.2493, 0.1304, 0.2021], ["Hf", 0.2726, 0.8012, 0.6179], ["O", 0.9383, 0.5934, 0.0353], ["N", 0.1108, 0.8448, 0.5764], ["O", 0.1415, 0.5876, 0.5433], ["Hf", 0.5582, 0.8721, 0.8736], ["Y", 0.9697, 0.495, 0.6357], ["O", 0.2613, 0.4647, 0.8827], ["Hf", 0.4961, 0.5682, 0.4863], ["O", 0.4716, 0.7146, 0.9324], ["N", 0.6484, 0.6828, 0.518], ["O", 0.6175, 0.4909, 0.1011], ["O", 0.9654, 0.2847, 0.2355], ["O", 0.8797, 0.7677, 0.7347], ["O", 0.0405, 0.5828, 0.82], ["O", 0.1446, 0.355, 0.3533], ["Hf", 0.2999, 0.0914, 0.5192], ["O", 0.1086, 0.2317, 0.8294], ["O", 0.3517, 0.9562, 0.6438], ["O", 0.1297, 0.5148, 0.1592], ["Hf", 0.8984, 0.6858, 0.8942], ["Hf", 0.7297, 0.3841, 0.7899], ["Hf", 0.4912, 0.4551, 0.2325], ["N", 0.7542, 0.9809, 0.2544], ["N", 0.8983, 0.8494, 0.4231], ["O", 0.8066, 0.4598, 0.3633], ["Y", 0.7869, 0.0239, 0.9451], ["O", 0.0455, 0.3651, 0.028], ["O", 0.267, 0.702, 0.7581], ["Hf", 0.378, 0.8079, 0.34]]}, "run_times": ["r²SCAN and HSE06 on the channel in our DFT code, 2 runs (3 to 12 atoms): 24 to 45 s each on 16 vCPUs (AMD EPYC, Intel Xeon).", "melt, quench and vibrations of the glass with PET-MAD, 6 runs (106 atoms): 1,800 to 2,693 s each on 4 vCPUs (AMD EPYC).", "r²SCAN relaxation of the glass in our DFT code, 6 runs (106 atoms): 135 to 585 s each on 16 vCPUs (AMD EPYC).", "levels of the glass in our DFT code, once with HSE06 and twice with dielectric-dependent PBE0, 6 runs (106 atoms): 565 to 1,145 s each on 16 vCPUs (AMD EPYC).", "melt and quench of the film with PET-MAD, 16 runs (131 atoms): 1,920 to 2,799 s each on 4 vCPUs (AMD EPYC).", "relaxation of the sheet on the film with PET-MAD and D3, 16 runs (167 atoms): 515 to 703 s each on 4 vCPUs (AMD EPYC).", "r²SCAN+rVV10 relaxation of the stack in our DFT code, 16 runs (167 atoms): 125 to 230 s each on 16 vCPUs (AMD EPYC)."]}